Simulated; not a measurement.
{"formula": "AgZn2GaSe4", "space_group": "I-42m", "property": "vacancy", "of": {"defect": "Se vacancy", "charge": 0}, "method": {"name": "r²SCAN supercell, relaxed in a fixed cell", "program": "dft", "known_error": "In 25 pure metals the vacancy's energy was 0.3 eV from the measured one on average and up to 1.1 eV off, and five vacancies other than O's in compounds with a gap were 0.2 to 1.1 eV too low; no alloy or metallic compound was checked, and of magnetic compounds only two oxides, whose O vacancies were 0.3 and 0.9 eV too high."}, "notes": ["It is in a supercell of 64 atoms that repeats every 11.6 Å.", "In the compound the chemical potential of Se is at most its element's, and wherever it is lower, the vacancy costs less by as much.", "Only the neutral defect was calculated, though in a crystal with a gap a charged one may cost less.", "The remaining notes are on the crystal's structure and ground state.", "r²SCAN puts Cu's and Ag's filled d levels too high, so such a compound's gap is typically 0.6 to 1.1 eV too narrow, and can close."], "caution": "The crystal's structure or ground state is in some doubt; see the notes after the results.", "values": {"formation_energy_with_its_atom_put_in_its_element_eV": 2.8, "the_same_with_no_atom_moved_eV": 4.08, "element_as": "trigonal Se (space group P3_121)", "change_of_net_moment_muB": 0.0}, "structure": {"cell": {"a": 5.823, "c": 11.212}, "sites": [["Ag", "2a", 0, 0, 0], ["Zn", "4d", 0, 0.5, 0.25], ["Ga", "2b", 0, 0, 0.5], ["Se", "8i", 0.2346, 0.2346, 0.3707]], "relaxed_in": "r²SCAN", "starting_structure": "a calculated one from the Materials Project"}, "ground_state": {"method": "r²SCAN", "program": "dft", "energy_above_hull_meV_per_atom": 9, "magnetic_order": "none"}, "notes_on_the_results": {"notes": ["Relaxing moves the nearest atoms: 1 Ga by 0.40 Å inwards; 2 Zn by between 0.23 Å inwards and 0.56 Å outwards; 1 Ag by 1.30 Å inwards. The distances that shorten by 0.4 Å or more, to under 3.6 Å, are 1 Ag–Ga from 4.12 to 2.57 Å, 1 Ag–Zn from 4.04 to 2.73 Å, 1 Ag–Zn from 4.04 to 3.58 Å and 1 Ga–Zn from 4.04 to 3.44 Å.", "The crystal's gap in r²SCAN is 1.27 eV, and the vacancy leaves no level deep in it, and no free electrons or holes. Its filled levels lie in the valence band or near it, so any electrons that it frees lie that low, which doesn't rule out a deep donor.", "A learned potential (PET-OMat) gave DFT its first guess. It also pushed the atoms around this vacancy to look for other minima, and the lowest that it reached in that way led DFT to the form that counts. Such a search can miss a still lower one. Also relaxed: the same site from its first guess, 0.04 eV higher (its largest move is Ag's 1.58 Å and its shortest new contact is Ag–Ga at 2.56 Å).", "The remaining notes are on the crystal's structure and ground state.", "Learned potentials relaxed some other structures of this formula and put them higher, and DFT didn't calculate them, so one may still be lower."]}, "run_times": {"this_property": ["The learned potential PET-OMat, relaxations of a supercell with a vacancy (63 atoms, 1 defect position): 66 s on 16 vCPUs (Intel Xeon).", "r²SCAN relaxation in a fixed cell, 3 runs (9 k-points): from 50 s (63 atoms, 5 steps) to 80 s (63 atoms, 7 steps) on 16 vCPUs (AMD EPYC), summing to 3.0 min.", "r²SCAN single point, 6 runs (63 atoms): from 42 s (16 k-points) to 74 s (9 k-points, spin-polarised) on 16 vCPUs (AMD EPYC), summing to 6.3 min.", "r²SCAN single point, 4 runs: from 7 s (8 atoms, 72 k-points) to 7.6 min (63 atoms, 9 k-points, spin-polarised) on 4 vCPUs, summing to 9.2 min.", "r²SCAN single point (63 atoms, 9 k-points, spin-polarised): 5 s on one H100 GPU.", "r²SCAN relaxation in a fixed cell (63 atoms, 9 k-points, 9 steps): 6 s on one H100 GPU.", "Together these used 3.4 vCPU-hours and 11 s of an H100.", "Its runs, timed or not, include those on the perfect crystal, but not any shared ones behind its element's energy."]}}